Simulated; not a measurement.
{"formula": "La2MgAu3Ge4", "space_group": "P-4m2", "property": "Bader charges", "method": {"name": "r²SCAN, with Bader's analysis of the density", "program": "our DFT code", "known_error": "In our tests on over 100 crystals, our DFT code's and VASP's mean charges of an element differed by 0.01 e in the median, and by about 0.3 e at most, in perchlorates, where our DFT code's match a calculation with all the electrons."}, "notes": ["Sites are numbered by element in the order of the structure's list, and are given only where an element's atoms differ by 0.05 e or more.", "A Bader charge is not an oxidation state: in a salt it's usually smaller, and in an alloy it also counts how the atoms share the space.", "Our own script averages the atoms' charges, and gives any maximum of the density on a bond between two like atoms of a non-metal or metalloid to those atoms.", "Electrons between the atoms, as in an electride, count as an atom's unless the density has a maximum there.", "The values leave out spin–orbit coupling."], "structure": {"cell": {"a": 4.415, "c": 10.912}, "sites": [["La", "2g", 0, 0.5, 0.2556], ["Mg", "1a", 0, 0, 0], ["Au", "1b", 0.5, 0.5, 0], ["Au", "2g", 0, 0.5, 0.6279], ["Ge", "1c", 0.5, 0.5, 0.5], ["Ge", "1d", 0, 0, 0.5], ["Ge", "2g", 0, 0.5, 0.8594]], "relaxed_in": "r²SCAN", "starting_structure": "a calculated one from the Alexandria database"}, "values": {"mean_charges_e": {"La": 1.61, "Mg": 1.56, "Au": -1.06, "Ge": -0.4}, "charges_of_unlike_sites_e": {"Au1": -1.11, "Au2": -1.04, "Ge1": 0.09, "Ge2": 0.1, "Ge3": -0.9}, "mean_basin_volumes_Å3": {"La": 22.9, "Mg": 6.4, "Au": 25.1, "Ge": 21.3}}, "ground_state": {"method": "r²SCAN", "program": "our DFT code", "energy_above_hull_meV_per_atom": 44, "magnetic_order": "none"}, "run_times": {"this_property": ["Our DFT code, r²SCAN single point with Bader charges (10 atoms, 384 k-points): 28 s on 4 vCPUs (AMD EPYC)."]}}